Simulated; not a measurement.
{"formula": "Ru2AlSn", "space_group": "P4/mmm", "property": "electric field gradients and quadrupole couplings", "method": {"name": "r²SCAN", "program": "dft", "known_error": "In our tests on 74 crystals, 83 quadrupole couplings of various elements lay typically 10% from the measured ones, and within 25% four times in five, though small ones can be far off."}, "notes": ["The gradients are for atoms at rest. Vzz is the tensor's principal value of largest size. A coupling is the size of eQVzz/h, for the isotope's tabulated quadrupole moment Q (Stone, IAEA, INDC(NDS)-0833, 2021).", "Spin–orbit coupling is left out, which can move the gradients at and beside Sn. In our tests it moved some heavy elements' by next to nothing, and Bi's in Bi₂Se₃ by over half."], "caution": "Some of these results are doubtful; see the notes after them.", "values": {"sites": {"Ru": {"Vzz_1e21_V_per_m2": -1.82, "asymmetry": 0.19, "isotope": "101Ru", "quadrupole_coupling_size_MHz": 20.2, "highest_NQR_line_MHz": 6.02}, "Al": {"Vzz_1e21_V_per_m2": -0.53, "asymmetry": 0.0, "Vzz_axis": "along c", "isotope": "27Al", "quadrupole_coupling_size_MHz": 1.89, "highest_NQR_line_MHz": 0.567}, "Sn": {"Vzz_1e21_V_per_m2": 3.09, "asymmetry": 0.0}}}, "structure": {"cell": {"a": 4.368, "c": 3.109}, "sites": [["Ru", "2e", 0, 0.5, 0.5], ["Al", "1a", 0, 0, 0], ["Sn", "1c", 0.5, 0.5, 0]], "relaxed_in": "r²SCAN", "starting_structure": "a calculated one from the Alexandria database"}, "ground_state": {"method": "r²SCAN", "program": "dft", "energy_above_hull_meV_per_atom": 21, "magnetic_order": "none"}, "notes_on_the_results": {"notes": ["By Löwdin's projections, Al's p orbital along the axis of Vzz holds 0.74 electrons, and the two across it 0.69 each on average. These counts move charge from anions to cations, so they compare only between sites with like neighbours, and to about 0.03 electron. In our tests an imbalance of under 0.2 electron followed the gradient poorly.", "At Ru and Sn, a coarser mesh of k-points may change the gradient by up to a quarter, or by 0.04 × 10²¹ V/m² where it is small.", "The remaining notes are on the crystal's structure and ground state.", "Another structure of this formula, one built by analogy with a form of Ru₂AlGe, in space group Fm-3m, lies 17 meV per atom below the crystal."]}, "run_times": {"this_property": ["r²SCAN single point with electric field gradients (4 atoms, 16,200 k-points): 6 s on 16 vCPUs (AMD EPYC).", "r²SCAN single point with electric field gradients (4 atoms, 6,422 k-points): 33 s on 4 vCPUs (Intel Xeon).", "r²SCAN single point (4 atoms, 3,388 k-points): 25 s on 4 vCPUs (Intel Xeon).", "Together these used 5.5 vCPU-minutes."]}}